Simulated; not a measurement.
{"formula": "CaNiGeN", "space_group": "P4/nmm", "property": "optical response and colour of a metal", "method": {"name": "r²SCAN", "program": "dft", "known_error": "In our tests on 21 metals, its reflectance near 633 nm missed the measured one by 4 percentage points in the median, but by 19 to 28 in copper, TiN and AuAl₂, and in an earlier test by 38 in VN."}, "notes": ["The spectrum is that of independent particles, without local fields or spin–orbit coupling. The free electrons' damping isn't calculated, but taken as 0.1 eV. The transitions between bands are smeared by 0.1 eV, and their lifetimes, which would smooth peaks and dips, are left out.", "A reflectance is a flat surface's at normal incidence, and the colour is that of its mirror reflection in daylight. They and ε are means over polarisations. The film is free-standing and has that mean ε, and the sunlight is AM1.5G. The sphere is far smaller than the wavelength, and a value for a range is a mean over photon energy. The dip is the lowest clear local minimum from 390 to 750 nm, and its place is only rough.", "The lowest plasmon is taken as the first energy at which ε₁ rises through zero with an ε₂ under 2, or under 5 if that zero is sharp. The strongest peak of energy loss can lie far higher. Over 8 eV ε₁ often grazes zero, so the plasmon can be many eV wide, and another zero could have counted. Its energy hasn't been tested against measurement."], "values": {"unscreened_plasma_energy_of_free_electrons_eV": 3.35, "least_unscreened_plasma_energy_over_polarisations_eV": 2.27, "polarisation_of_plasmon_and_onset": "across c", "lowest_plasmon_eV": 13.23, "interband_onset_eV": 0.6, "reflectance_percent": {"450 nm": 30, "550 nm": 39, "633 nm": 33, "650 nm": 33}, "permittivity_at_633_nm": {"ε1": 7.5, "ε2": 7.1}, "dip_in_reflectance": {"wavelength_nm": 640, "reflectance_percent": 32}, "interband_ε2": {"0.5 eV": 0.83, "0.75 eV": 5.0, "1 eV": 9.6, "1.25 eV": 8.8, "1.5 eV": 7.1, "2 eV": 7.6, "3 eV": 8.0, "5 eV": 5.6}, "colour_CIELAB": {"L*": 67, "a*": -6, "b*": 9, "C*": 11}, "sunlight_absorbed_by_an_opaque_piece_percent": 61, "daylight_through_a_10_nm_film_percent": 42, "width_of_hyperbolic_range_eV": 0.0, "absorption_of_a_small_sphere_in_water_um2_per_um3": {"400 to 700 nm": 19, "700 to 1350 nm": 8.4}, "mean_interband_ε2_from_800_to_2500_nm": 6.8}, "structure": {"origin_choice": 2, "cell": {"a": 3.614, "c": 9.007}, "sites": [["Ca", "2c", 0.25, 0.25, 0.3708], ["Ni", "2a", 0.75, 0.25, 0], ["Ge", "2c", 0.25, 0.25, 0.8351], ["N", "2c", 0.25, 0.25, 0.6342]], "relaxed_in": "r²SCAN", "starting_structure": "a calculated one, made by putting other elements into a structure from the Materials Project or the Crystallography Open Database and relaxing it with the learned potential PET-OMat"}, "ground_state": {"method": "r²SCAN", "program": "dft", "energy_above_hull_meV_per_atom": 0, "magnetic_order": "none"}, "notes_on_the_results": {"notes": ["The free electrons' plasma energy is 3.35 eV (3.8 across c and 2.3 along c). The plasmon is given for light polarised across c, where the crystal conducts best. That polarisation's ε₁ first rises through zero at 0.86 eV, but with an ε₂ of 12 that is too damped to count as a plasmon. The lowest zero that is sharp, or has little loss, is the plasmon at 13.23 eV. By axis, the lowest plasmons are: none under 8 eV (a zero at 0.86 eV is too damped) across c and 6.79 eV (a zero at 0.56 eV is too damped) along c.", "Up to 8 eV, the mean ε₂ of the transitions between bands has local peaks of 10 at 1.1 eV, 10 at 2.2 eV and 9.1 at 4.5 eV. For light polarised across c, the ε₂ of the transitions between bands first reaches 1 at 0.60 eV. A clear window, in which it stays under 1 just above the plasmon, is looked for only where the plasmon lies under 5 eV.", "At 633 nm, by axis, ε is 3.1 + 6.6i across c and 16 + 8.1i along c. Depending on the polarisation, it reflects 29% across c and 40% along c, a contrast of 11 points.", "Between 0.5 and 5 eV, a small sphere of it in water absorbs with its most prominent peak at 3.32 eV, where its cross-section for each volume is 30 μm² per μm³ and ε is 2.0 + 5.0i for the polarisation that absorbs most. By 5 eV that cross-section has risen further, to 52. The sphere's plasmon needs ε₁ near −3.5 and a small ε₂.", "From 4.57 eV to 6.78 eV, ε₁ is negative for one polarisation and positive for another, and that is the widest of several such stretches. But to count as hyperbolic it has to be larger in size than ε₂ in both, and no such range is 0.05 eV wide. Within that stretch it comes nearest at 4.88 eV, where ε is 2.3 + 4.6i across c and −4.1 + 9.4i along c."]}, "run_times": {"this_property": ["r²SCAN single point with independent-particle optics (8 atoms, 486 k-points, 57 empty bands): 13 min on 4 vCPUs (AMD EPYC)."]}}